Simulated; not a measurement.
{"material": "amorphous SiO₂/largely crystalline HfO₂ with an oxide layer of 50% Ge and 50% Li, at 3.6×10¹⁴ cations/cm²", "family": "thinner and thicker dipole layers between amorphous silica and largely crystalline hafnia", "design": {"dopant": "Li", "codopant": "Ge", "share": 50, "cations": 4}, "added_cations_1e14_per_cm2": {"Ge": 1.81, "Li": 1.81}, "method": "Learned potentials made this structure. NEP89 quenched the two films, and PET-MAD relaxed them, and then, with every mass set to 25 u, melted the middle of the stack at 5000 K, held it at 3200 K for 4.5 ps, cooled it to 1400 K in 9 ps and then to 100 K, and relaxed it. r²SCAN at 500 eV (PAW, Γ point, dipole correction) then relaxed it for up to 12 steps, towards 0.12 eV/Å. Atoms tagged 0 stayed where the potentials put them, and those tagged 2 moved as one body. The undoped stacks' and crystalline oxides' values were calculated beforehand in the DFT code, with the same PAW files. A threshold shift is the vacuum step of a blank, which is the same stack with a layer of HfO₂, less this stack's. The blank's layer has as many cations as this one. What HSE06 adds to the blank is taken from a blank with eight. No cell was tested for whether bonds still join the silica to the hafnia.", "check_against_measurements": "At this dose the method failed its check. With La, Al and Y, mean shifts from the blank were 0.165 V off, where predicting no shift gives 0.166, though the three came out in the measured order. From the stack with no layer, which wasn't the check's zero, they were 0.05 V off. The measured values were interpolated or scaled from other doses, and the other elements and quantities are unchecked at this one. No measured shift was compared for Ge. No measured shift was compared for Li.", "limits": "There is no silicon channel, gate metal or fixed charge, and the layer was put at the interface by hand. The potentials have no explicit long-range electrostatics. PET-MAD's energies favour large dipoles more than r²SCAN's do, so it probably exaggerates differences between layers. The slab's free faces can set its gap. The melt's height is fixed by an assumed volume for each oxide, which the added thickness mostly repeats.", "note": "This is one small glass. Its step scatters from glass to glass by 0.6 to 1.2 V, depending on the layer, so only the mean of many is a prediction. A state's shares are as the DFT code divides it among the atoms, and another division would give other shares.", "zero_of_the_shifts": "The blank only adds HfO₂ to HfO₂, which should shift nothing, yet its vacuum step lies 0.21 ± 0.05 V from that of the stack with no layer, for an unknown cause. So the zero of these shifts is unsure by about that much, and those from the blank were mostly more negative than the measured ones.", "threshold_shift_of_all_cells_V": {"mean": -0.476, "standard_error": 0.076, "cells": 126, "mean_from_the_stack_with_no_layer": -0.257}, "r2SCAN": {"vacuum_step_hafnia_less_silica_eV": -0.247, "slab_gap_eV": 3.778, "highest_filled_state_shares": {"Si": 0.0, "O": 0.96, "Hf": 0.04, "Ge": 0.0, "Li": 0.0}, "lowest_empty_state_shares": {"Si": 0.01, "O": 0.4, "Hf": 0.52, "Ge": 0.06, "Li": 0.0}, "threshold_shift_V": -1.1, "largest_force_left_eV_per_angstrom": 0.05, "dopants": {"Ge": {"effective_coordination_number": 3.97, "oxygen_bond_angstrom": 1.747, "share_of_its_oxygens_on_Si": 0.14, "share_of_its_oxygens_on_Hf": 0.71}, "Li": {"effective_coordination_number": 2.97, "oxygen_bond_angstrom": 2.0, "share_of_its_oxygens_on_Si": 0.71, "share_of_its_oxygens_on_Hf": 0.86}}, "Si_O_Si_bridges": 43, "oxygens_on_one_Si": 10, "O_O_bonds": 0}, "structure_from_the_learned_potentials": {"cell_angstrom": [10.5, 10.5, 27.0], "elements": "Si O Si O O Si Si O Si O O O O Si O Si O O O O Si O Si O O Si Si Si O O O O Si O O Si O O O Si O O O Si O Si O O O O O O O Si Si O O O O O O O Si Si Si O Si O O Si O O Hf Hf Hf Hf Hf O O O Hf Hf O Hf Hf O O O O O O Hf O O O O O O Hf Hf O Hf O O O O O O Hf O O O Hf O Hf O Hf Hf O O O O O Hf O Hf O O O O O Hf Hf O Hf Hf O O O O O O O O O Ge O Ge Li O Li O O", "tags": "111100101001000000000101111000010101001010100010101100110001111111110011222122222111221121121212111112121112121222121121221212121221122121112122111111111", "positions_angstrom": [[7.454, 4.857, 8.816], [2.955, 4.19, 11.148], [0.938, 1.799, 10.829], [10.281, 1.011, 11.675], [0.617, 8.298, 5.5], [5.634, 7.336, 8.18], [5.974, 4.241, 11.392], [6.863, 6.361, 8.63], [9.341, 10.316, 10.974], [8.092, 10.269, 7.576], [0.619, 5.64, 5.635], [4.864, 8.025, 9.476], [3.835, 1.949, 5.009], [0.667, 4.243, 6.465], [4.625, 6.351, 7.354], [8.202, 0.136, 5.981], [4.425, 3.103, 7.251], [7.179, 9.641, 5.169], [0.771, 4.534, 8.064], [8.822, 2.155, 8.21], [4.677, 1.736, 8.089], [6.771, 3.96, 10.008], [8.435, 2.931, 6.843], [2.405, 8.997, 9.413], [6.709, 4.525, 12.804], [3.503, 5.625, 10.645], [3.601, 2.696, 10.997], [1.352, 7.004, 6.095], [7.817, 1.752, 5.858], [5.42, 7.312, 5.008], [9.778, 3.491, 6.143], [10.323, 9.414, 10.045], [3.579, 0.453, 5.652], [9.628, 1.172, 16.975], [2.006, 3.444, 6.033], [3.557, 8.438, 10.403], [9.753, 10.49, 5.501], [1.272, 7.04, 7.729], [3.08, 7.083, 11.189], [5.799, 8.831, 5.574], [3.657, 9.579, 11.551], [2.869, 7.014, 5.547], [2.358, 1.868, 11.653], [7.788, 0.97, 8.624], [6.238, 1.427, 8.413], [0.658, 9.84, 5.997], [8.972, 4.948, 9.326], [2.009, 0.063, 5.442], [0.672, 5.9, 10.172], [0.725, 9.852, 7.606], [8.152, 0.527, 10.116], [5.884, 9.92, 12.95], [3.978, 0.544, 7.23], [3.627, 3.347, 5.855], [10.269, 4.933, 13.331], [1.287, 0.964, 9.496], [5.976, 8.555, 7.167], [4.214, 4.76, 5.256], [7.401, 4.099, 7.366], [1.337, 5.331, 13.252], [9.277, 5.851, 14.222], [3.959, 2.074, 9.54], [10.118, 4.682, 10.42], [1.461, 5.826, 8.762], [9.987, 10.318, 16.104], [5.086, 5.527, 10.97], [1.092, 9.891, 9.147], [9.503, 4.839, 11.908], [4.566, 9.791, 5.091], [4.319, 6.324, 5.751], [0.341, 3.236, 10.428], [3.02, 5.61, 9.093], [6.895, 4.302, 20.46], [9.482, 2.549, 21.559], [4.232, 9.551, 21.552], [2.075, 4.373, 14.828], [9.484, 9.548, 21.556], [8.335, 0.802, 21.984], [5.486, 6.05, 19.976], [2.764, 6.051, 20.171], [1.648, 4.302, 20.463], [5.94, 5.924, 17.835], [4.077, 5.461, 17.734], [0.564, 2.501, 17.808], [9.481, 6.048, 21.558], [5.526, 4.305, 21.935], [7.719, 8.046, 14.284], [1.595, 4.182, 18.409], [0.275, 7.804, 21.925], [5.713, 2.151, 16.039], [7.678, 3.632, 15.517], [1.648, 7.802, 20.455], [3.921, 8.096, 13.955], [8.334, 4.302, 21.987], [9.434, 0.129, 14.624], [0.275, 4.297, 21.933], [3.923, 8.487, 16.87], [1.536, 0.839, 18.384], [3.726, 1.712, 15.712], [6.285, 3.021, 14.203], [6.833, 0.826, 18.28], [6.897, 7.797, 20.457], [2.902, 6.151, 15.594], [2.761, 2.554, 20.175], [5.741, 6.675, 15.863], [7.39, 1.607, 13.604], [3.92, 3.424, 14.526], [0.237, 2.544, 19.977], [7.471, 2.517, 17.334], [8.016, 6.048, 20.165], [6.521, 7.928, 18.179], [5.482, 2.56, 19.976], [6.898, 0.802, 20.457], [2.761, 9.552, 20.164], [2.25, 9.621, 17.618], [5.524, 0.803, 21.924], [7.668, 9.98, 13.715], [5.597, 9.823, 17.739], [8.335, 7.795, 21.984], [8.057, 6.125, 16.914], [8.01, 2.553, 20.17], [3.085, 7.805, 21.982], [9.298, 3.531, 17.565], [4.232, 2.553, 21.561], [1.723, 7.778, 18.279], [1.646, 0.801, 20.457], [1.108, 9.995, 16.105], [3.085, 0.8, 21.983], [10.433, 3.578, 14.284], [0.234, 9.553, 19.971], [5.526, 7.802, 21.928], [7.69, 7.996, 16.22], [9.274, 4.876, 16.02], [3.084, 4.305, 21.992], [4.233, 6.052, 21.561], [2.183, 5.919, 17.656], [5.484, 9.547, 19.968], [3.614, 0.447, 14.233], [8.655, 9.467, 12.106], [6.712, 4.119, 18.25], [0.24, 6.047, 19.978], [9.298, 8.984, 16.711], [0.275, 0.797, 21.931], [8.008, 9.549, 20.175], [1.944, 2.647, 16.149], [4.177, 7.377, 15.505], [0.769, 5.219, 16.266], [4.236, 9.659, 13.208], [9.544, 1.845, 13.767], [6.539, 9.688, 16.024], [7.686, 6.381, 13.352], [3.91, 0.418, 17.338], [5.057, 2.89, 11.771]]}, "structure_after_r2SCAN": {"cell_angstrom": [10.5, 10.5, 27.0], "elements": "Si O Si O O Si Si O Si O O O O Si O Si O O O O Si O Si O O Si Si Si O O O O Si O O Si O O O Si O O O Si O Si O O O O O O O Si Si O O O O O O O Si Si Si O Si O O Si O O Hf Hf Hf Hf Hf O O O Hf Hf O Hf Hf O O O O O O Hf O O O O O O Hf Hf O Hf O O O O O O Hf O O O Hf O Hf O Hf Hf O O O O O Hf O Hf O O O O O Hf Hf O Hf Hf O O O O O O O O O Ge O Ge Li O Li O O", "tags": "111100101001000000000101111000010101001010100010101100110001111111110011222122222111221121121212111112121112121222121121221212121221122121112122111111111", "positions_angstrom": [[7.436, 4.848, 8.831], [2.936, 4.117, 11.063], [0.911, 1.771, 10.841], [10.258, 0.969, 11.677], [0.617, 8.298, 5.5], [5.634, 7.336, 8.18], [5.96, 4.138, 11.424], [6.863, 6.361, 8.63], [9.326, 10.274, 10.97], [8.092, 10.269, 7.576], [0.619, 5.64, 5.635], [4.852, 7.996, 9.479], [3.835, 1.949, 5.009], [0.667, 4.243, 6.465], [4.625, 6.351, 7.354], [8.202, 0.136, 5.981], [4.425, 3.103, 7.251], [7.179, 9.641, 5.169], [0.771, 4.534, 8.064], [8.822, 2.155, 8.21], [4.677, 1.736, 8.089], [6.714, 3.944, 9.99], [8.435, 2.931, 6.843], [2.398, 8.988, 9.434], [6.759, 4.314, 12.815], [3.51, 5.565, 10.646], [3.576, 2.624, 10.969], [1.352, 7.004, 6.095], [7.817, 1.752, 5.858], [5.42, 7.312, 5.008], [9.778, 3.491, 6.143], [10.308, 9.385, 10.027], [3.579, 0.453, 5.652], [9.675, 0.837, 17.06], [2.006, 3.444, 6.033], [3.539, 8.384, 10.413], [9.753, 10.49, 5.501], [1.272, 7.04, 7.729], [3.057, 7.02, 11.174], [5.799, 8.831, 5.574], [3.651, 9.469, 11.608], [2.869, 7.014, 5.547], [2.332, 1.822, 11.662], [7.788, 0.97, 8.624], [6.238, 1.427, 8.413], [0.658, 9.84, 5.997], [8.943, 4.93, 9.385], [2.009, 0.063, 5.442], [0.666, 5.885, 10.168], [0.725, 9.852, 7.606], [8.148, 0.505, 10.11], [5.933, 9.523, 12.942], [3.978, 0.544, 7.23], [3.627, 3.347, 5.855], [10.397, 4.72, 13.37], [1.255, 0.949, 9.499], [5.976, 8.555, 7.167], [4.214, 4.76, 5.256], [7.401, 4.099, 7.366], [1.477, 5.045, 13.269], [9.456, 5.626, 14.325], [3.918, 1.995, 9.516], [10.122, 4.665, 10.447], [1.467, 5.821, 8.765], [10.015, 10.002, 16.146], [5.068, 5.457, 11.084], [1.083, 9.875, 9.152], [9.574, 4.811, 11.964], [4.566, 9.791, 5.091], [4.319, 6.324, 5.751], [0.324, 3.209, 10.43], [3.029, 5.602, 9.085], [7.04, 3.919, 20.452], [9.627, 2.166, 21.551], [4.377, 9.168, 21.544], [2.207, 4.031, 14.829], [9.629, 9.165, 21.548], [8.48, 0.419, 21.976], [5.631, 5.666, 19.968], [2.909, 5.668, 20.164], [1.793, 3.919, 20.455], [6.09, 5.555, 17.836], [4.232, 5.094, 17.712], [0.705, 2.152, 17.825], [9.626, 5.664, 21.55], [5.671, 3.921, 21.927], [7.859, 7.768, 14.216], [1.769, 3.797, 18.406], [0.42, 7.42, 21.917], [5.854, 1.854, 16.089], [7.849, 3.288, 15.525], [1.793, 7.419, 20.447], [3.958, 7.787, 13.963], [8.479, 3.919, 21.979], [9.437, -0.106, 14.69], [0.42, 3.914, 21.925], [4.021, 8.135, 16.853], [1.661, 0.478, 18.377], [3.875, 1.389, 15.784], [6.36, 2.807, 14.263], [6.954, 0.446, 18.27], [7.042, 7.413, 20.449], [3.032, 5.789, 15.597], [2.906, 2.17, 20.167], [5.856, 6.331, 15.826], [7.346, 1.342, 13.595], [4.087, 3.115, 14.56], [0.382, 2.161, 19.969], [7.634, 2.136, 17.352], [8.161, 5.664, 20.157], [6.626, 7.564, 18.156], [5.627, 2.176, 19.968], [7.043, 0.418, 20.449], [2.906, 9.169, 20.156], [2.332, 9.255, 17.604], [5.669, 0.42, 21.916], [7.689, 9.724, 13.747], [5.712, 9.449, 17.74], [8.48, 7.411, 21.976], [8.161, 5.785, 16.901], [8.156, 2.17, 20.162], [3.23, 7.422, 21.974], [9.459, 3.206, 17.593], [4.377, 2.17, 21.554], [1.863, 7.403, 18.272], [1.791, 0.418, 20.45], [1.13, 9.654, 16.138], [3.23, 0.417, 21.975], [10.511, 3.305, 14.235], [0.379, 9.17, 19.963], [5.671, 7.419, 21.92], [7.766, 7.63, 16.144], [9.405, 4.537, 16.061], [3.229, 3.922, 21.984], [4.378, 5.669, 21.553], [2.336, 5.546, 17.67], [5.629, 9.164, 19.961], [3.72, 0.139, 14.306], [8.67, 9.392, 12.088], [6.879, 3.756, 18.25], [0.386, 5.664, 19.97], [9.322, 8.659, 16.717], [0.42, 0.413, 21.923], [8.153, 9.166, 20.167], [2.069, 2.298, 16.132], [4.284, 7.034, 15.491], [0.921, 4.842, 16.279], [4.281, 9.365, 13.246], [9.556, 1.609, 13.791], [6.61, 9.331, 15.987], [7.942, 6.125, 13.259], [4.019, 0.053, 17.346], [5.025, 2.795, 11.725]]}, "run_times": ["melt and quench of 2 cells with the learned potential PET-MAD, 64 runs (153 atoms): 1,897 to 5,195 s each on 4 vCPUs (AMD EPYC, Intel Xeon).", "r²SCAN relaxation, 127 runs (153 atoms): 91 to 842 s each on 16 vCPUs (AMD EPYC, Intel Xeon).", "HSE06 single point, 4 runs (153 atoms): 380 to 517 s each on 16 vCPUs (AMD EPYC)."]}